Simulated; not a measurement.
{"formula": "RbTa(PO4)2", "space_group": "C2/m", "property": "phonon spectrum", "method": {"name": "harmonic phonons by finite displacements in r²SCAN", "program": "Our DFT code for the forces and phonopy 4.13 for the dynamical matrices, with our own scripts for the force constants, their interpolation and the sums", "known_error": "In our tests of r²SCAN, 11 of 136 crystals with a measured structure had an imaginary mode, and in 7 crystals whose lowest mode was at 20i to 73i cm⁻¹, VASP's lay within 9 cm⁻¹ of it. Those tests had phonopy's usual interpolation, and not this one, which hasn't been tested against measurement. It's least sure for the softest sound waves, which it can make too stiff or too soft, above all in layers, chains or molecules."}, "notes": ["The force constants are from frozen waves at 12 distinct wavevectors, on a superlattice that is at least 16 Å across.", "The LO–TO splitting is from Born charges and ε∞ found by perturbation theory in our DFT code with r²SCAN.", "The zone's boundary is listed only where a wave doubles the cell.", "A negative frequency is an imaginary one.", "Wavevectors q are in the reciprocal axes of the conventional cell.", "The values leave out spin–orbit coupling.", "The remaining notes are on the crystal's structure and ground state.", "In a wide-gap oxide of Ti, V, Nb, Ta, Mo or W, the gap in r²SCAN is typically 0 to 15% below the measured edge of absorption, by our tests."], "caution": "Some of these results are doubtful; see the notes after them.", "structure": {"cell": {"a": 8.641, "b": 5.24, "c": 8.418, "beta": 93.38}, "sites": [["Rb", "2a", 0, 0, 0], ["Ta", "2c", 0, 0, 0.5], ["P", "4i", 0.3578, 0, 0.7027], ["O", "4i", 0.2149, 0, 0.5807], ["O", "4i", 0.3182, 0, 0.8708], ["O", "8j", 0.0446, 0.2632, 0.3416]], "relaxed_in": "r²SCAN", "starting_structure": "a calculated one from the Materials Project"}, "values": {"has_imaginary_modes": true, "most_imaginary_frequency_cm-1": -30, "most_imaginary_at": "q = (1, 0, 0)", "highest_frequency_cm-1": 1296, "optical_frequencies_at_gamma_cm-1": [40, 52, 53, 85, 126, 134, 150, 154, 226, 226, 232, 235, 245, 338, 352, 384, 393, 421, 450, 508, 538, 591, 600, 628, 632, 896, 896, 927, 935, 1039, 1094, 1229, 1295], "frequencies_at_zone_boundary_cm-1": {"q = (1, 0, 0)": [-30, 48, 49, 67, 72, 74, 133, 139, 164, 183, 196, 216, 245, 260, 281, 284, 306, 322, 383, 408, 410, 439, 515, 543, 592, 605, 635, 653, 897, 912, 932, 1036, 1049, 1165, 1244, 1246], "q = (1, 0, 1/2)": [-30, 57, 66, 69, 71, 74, 120, 135, 170, 176, 196, 221, 243, 259, 280, 284, 305, 321, 383, 403, 419, 439, 515, 543, 592, 605, 629, 657, 897, 913, 932, 1035, 1048, 1161, 1236, 1255], "q = (0, 0, 1/2)": [26, 28, 30, 41, 47, 48, 92, 126, 134, 153, 161, 222, 228, 229, 234, 247, 338, 380, 385, 393, 421, 450, 515, 538, 591, 600, 632, 641, 896, 897, 927, 935, 1063, 1094, 1294, 1295], "q = (1/2, 1/2, 0)": [35, 49, 62, 72, 77, 114, 122, 164, 171, 172, 206, 226, 239, 240, 265, 299, 307, 332, 372, 391, 417, 445, 508, 539, 606, 611, 634, 636, 892, 927, 936, 1036, 1043, 1175, 1242, 1242], "q = (1/2, 1/2, 1/2)": [43, 51, 64, 69, 76, 118, 122, 160, 168, 176, 206, 217, 240, 242, 266, 298, 307, 332, 373, 390, 419, 444, 507, 539, 602, 616, 633, 636, 892, 928, 936, 1032, 1045, 1169, 1239, 1247]}, "dispersion_cm-1": {"(ζ, 0, 0)": {"ζ = 0": [0, 0, 0, 40, 52, 56, 85, 126, 134, 150, 155, 226, 226, 235, 245, 318, 338, 361, 385, 393, 421, 450, 529, 538, 591, 600, 629, 632, 896, 927, 935, 1034, 1094, 1104, 1232, 1295], "ζ = 1/2*": [-13, 39, 45, 58, 66, 79, 85, 143, 163, 169, 172, 222, 242, 250, 258, 298, 313, 338, 388, 393, 423, 446, 517, 544, 590, 602, 632, 645, 901, 922, 928, 1037, 1059, 1144, 1234, 1274], "ζ = 1": [-30, 48, 49, 67, 72, 74, 133, 139, 164, 183, 196, 216, 245, 260, 281, 284, 306, 322, 383, 408, 410, 439, 515, 543, 592, 605, 635, 653, 897, 912, 932, 1036, 1049, 1165, 1244, 1246]}, "(0, ζ, 0)": {"ζ = 0": [0, 0, 0, 40, 53, 55, 85, 126, 134, 154, 154, 226, 226, 232, 235, 318, 338, 352, 384, 421, 434, 450, 508, 538, 591, 601, 628, 632, 896, 927, 935, 1039, 1094, 1103, 1229, 1295], "ζ = 1/2*": [34, 57, 60, 75, 89, 118, 140, 149, 167, 183, 206, 220, 237, 245, 263, 299, 312, 323, 370, 397, 418, 444, 504, 539, 609, 615, 630, 639, 907, 921, 927, 1038, 1044, 1175, 1234, 1250], "ζ = 1": [-30, 48, 49, 67, 72, 74, 133, 139, 164, 183, 196, 216, 245, 260, 281, 284, 306, 322, 383, 408, 410, 439, 515, 543, 592, 605, 635, 653, 897, 912, 932, 1036, 1049, 1165, 1244, 1246]}, "(0, 0, ζ)": {"ζ = 0": [0, 0, 0, 40, 52, 53, 106, 126, 134, 150, 155, 226, 226, 233, 235, 245, 338, 380, 384, 393, 421, 450, 515, 538, 591, 600, 632, 641, 896, 897, 927, 935, 1063, 1094, 1294, 1295], "ζ = 1/4*": [19, 19, 27, 33, 51, 51, 99, 126, 134, 152, 158, 224, 227, 232, 234, 246, 338, 380, 385, 393, 421, 450, 515, 538, 591, 600, 632, 641, 896, 897, 926, 935, 1063, 1094, 1294, 1295], "ζ = 1/2": [26, 28, 30, 41, 47, 48, 92, 126, 134, 153, 161, 222, 228, 229, 234, 247, 338, 380, 385, 393, 421, 450, 515, 538, 591, 600, 632, 641, 896, 897, 927, 935, 1063, 1094, 1294, 1295]}}, "density_of_states": {"bin_width_cm-1": 100, "percent_of_modes": [16, 13, 15, 10, 7, 7, 10, 0, 2, 7, 5, 3, 6], "percent_imaginary": 0.2}, "mean_frequency_cm-1": null, "zero_point_energy_meV_per_atom": null, "vibrational_entropy_J_per_K_mol_atoms": null, "isochoric_heat_capacity_J_per_K_mol_atoms": null}, "ground_state": {"method": "r²SCAN", "program": "our DFT code", "energy_above_hull_meV_per_atom": 0, "magnetic_order": "none"}, "notes_on_the_results": {"notes": ["For the interpolation, each force constant, apart from the dipoles' part, which is summed by Ewald's method, is shared among its pair's periodic images, with weights that fall as the seventh power of their distance, and the shares are then adjusted to meet Born and Huang's conditions of rotational invariance and zero stress. That leaves the modes at the superlattice's own wavevectors as they were calculated.", "There are imaginary modes at 2 of the 12 wavevectors that were calculated. The lowest calculated mode is 30i cm⁻¹ at the zone-boundary point q = (1, 0, 0). It has 98% of its kinetic energy on O. O moves furthest. So the crystal would distort at 0 K, unless zero-point motion prevents it. Heat can make such a structure stable, which harmonic phonons can't show.", "The optical frequencies at Γ are without the shift of the longitudinal modes, which takes none above the highest.", "The sums over the modes don't count as values, since they need every mode to be real. With every imaginary mode, which is 0.2% of all, taken as a real one of the same size, the sums over the zone give a mean frequency of 465 cm⁻¹, a zero-point energy of 86.4 meV per atom, and at 298 K an entropy of 20.5 and a heat capacity of 16.8 J/(K·mol of atoms). The lowest gap in the spectrum runs from 450 to 504 cm⁻¹.", "The dispersion's lines are in the reciprocal axes of the conventional cell, and run from Γ up to the wave that doubles the primitive cell. A point with * is interpolated, which is least sure for the lowest branches, and can make a real mode imaginary, or an imaginary one real. At ζ = 0 the longitudinal modes have their shift for that direction."]}, "run_times": {"this_property": ["Our DFT code, r²SCAN single point, 27 runs (12 atoms, 72 k-points): 13 to 25 s each on 4 vCPUs (Intel Xeon), summing to 8.9 min.", "Our DFT code, r²SCAN single point, 158 runs: from 5 s (24 atoms, 36 k-points) to 49 s (72 atoms, 12 k-points) on 16 vCPUs, summing to 54 min.", "Our DFT code, r²SCAN DFPT permittivity and Born charges with their ground state (12 atoms, 48 k-points, further k-points of its own for the field's response): 9 s on 16 vCPUs (AMD EPYC).", "phonopy, phonon spectrum and thermal properties from given force constants (12 atoms): 4 s on 4 vCPUs (AMD EPYC).", "phonopy, phonon spectrum and thermal properties from given force constants (12 atoms): 17 s on 1 vCPU (Intel Xeon).", "phonopy, phonon density of states from given force constants (12 atoms): 6 s on 1 vCPU (Intel Xeon).", "phonopy, phonon dispersion from given force constants (12 atoms): 1 s on 1 vCPU (Intel Xeon).", "Together these used 15 vCPU-hours."]}}